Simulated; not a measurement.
{"formula": "Ca2La3Ge3", "space_group": "P6_3/mcm", "property": "orbital make-up of the electronic states", "method": {"name": "r²SCAN, with Löwdin's projections of the states", "program": "our DFT code", "known_error": "In our tests on 61 crystals, our DFT code and VASP agreed within 0.05 eV on a centre and 1 point on a share nine times in ten, but another choice of orbitals often changes a share by 10 to 60% of itself, and typically moves a centre by 0.1 eV, or by 0.3 for an early metal's d and 0.7 for a metal's p."}, "notes": ["Our DFT code projects the states on free atoms' orbitals, made orthogonal by Löwdin's method, and our own script averages over energy, so counts and shares are approximate.", "A shell's centre is the mean energy of the middle 80% of its filled states, over all its element's atoms, and its marks are the means around their 10% and 90% points. Its count includes its share of the bonds, so a formally empty shell has one too.", "Energies are from the Fermi level, and states are counted down to −12 eV, or −17 for La 5d, Ge 4s and Ge 4p. A shell may have gaps between its marks, so its centre is a mean and needn't be a level. Weight in a distant band can pull a mark far out, and the centre too.", "Densities of states are of both spins, and are converged to about 5%, except beside narrow peaks and in dips. Those at the Fermi level are averaged over about 0.1 eV, so beside a steep edge they take in its tail.", "The rest of the states lies in shells that aren't named, such as most elements' outer s, or in no orbital, as between the atoms. Most metals' empty p shells aren't projected on, so their neighbours' counts and shares take in part of that weight.", "The empty d shell of Ca is projected on for the shares, and not for the counts.", "The d shells of Ca and La are wide enough to take in part of the neighbours' states, so their weight in the filled states and at the Fermi level can be too high.", "The f shell of La is empty in the free atom, so its count is mixed in from other states, and its weight in the filled states and at the Fermi level depends much on the projection."], "caution": "The crystal's structure or ground state is in some doubt; see the notes after the results.", "structure": {"cell": {"a": 8.986, "c": 6.719}, "sites": [["Ca", "4d", "1/3", "2/3", 0], ["La", "6g", 0.2706, 0, 0.25], ["Ge", "6g", 0.621, 0, 0.25]], "relaxed_in": "r²SCAN", "starting_structure": "a calculated one from the Alexandria database"}, "values": {"filled_shells": {"La 5d": {"electrons_per_atom": 2.1, "centre_eV": -1.64, "lower_mark_eV": -5.8, "upper_mark_eV": -0.5}, "La 4f": {"electrons_per_atom": 0.1, "centre_eV": -1.07, "lower_mark_eV": -3.4, "upper_mark_eV": -0.3}, "Ge 4s": {"electrons_per_atom": 1.5, "centre_eV": -7.64, "lower_mark_eV": -8.1, "upper_mark_eV": -6.9}, "Ge 4p": {"electrons_per_atom": 3.4, "centre_eV": -1.46, "lower_mark_eV": -2.6, "upper_mark_eV": -0.6}}, "states_at_the_fermi_level_per_eV_per_atom": 0.11, "mean_states_per_eV_per_atom_in_ranges_from_the_fermi_level": {"−1.5 to 0 eV": 0.87, "−0.3 to 0 eV": 0.26, "0 to 0.3 eV": 0.11, "0 to 1.5 eV": 0.7}, "shares_at_the_fermi_level_percent": {"La 5d": 46, "Ge 4p": 26, "Ca 3d": 11, "La 4f": 6, "the rest": 11}, "states_at_the_fermi_level_per_eV_per_atom_of_its_element": {"Ca 3d": 0.05, "La 5d": 0.14, "La 4f": 0.018, "Ge 4s": 0.001, "Ge 4p": 0.079}}, "ground_state": {"method": "r²SCAN", "program": "our DFT code", "energy_above_hull_meV_per_atom": 0, "magnetic_order": "antiferromagnetic"}, "notes_on_the_results": {"notes": ["Within 1.5 eV of the Fermi level the density of states, per eV and atom and averaged over about 0.1 eV, is highest (1.45) at the upper end of that range. Within 1.5 eV of the Fermi level it is lowest (0.087) at +0.10 eV.", "The remaining notes are on the crystal's structure and ground state.", "Only some starts reach its moments, and DFT often gives such a metal moments that the real one lacks, so this one's may not be real."]}, "run_times": {"this_property": ["Our DFT code, r²SCAN single point with density of states, 2 runs (32 atoms, 72 k-points, 400-point k-mesh for the density of states, spin-polarised): 6.2 to 6.5 min each on 16 vCPUs (AMD EPYC).", "Of these, the runs added for the analysis of the shells (methods run: r²SCAN) used 1.7 vCPU-hours.", "Of these, the runs added for the analysis of the Fermi level (methods run: r²SCAN) used 99 vCPU-minutes.", "A calculation may also rest on runs that weren't added for it."]}}